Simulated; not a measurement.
{"formula": "AlGeSe3", "space_group": "P-31m", "property": "electric field gradients and quadrupole couplings", "method": {"name": "r²SCAN+rVV10", "program": "dft", "known_error": "In our tests on 74 crystals, 83 quadrupole couplings of various elements lay typically 10% from the measured ones, and within 25% four times in five, though small ones can be far off."}, "notes": ["The gradients are for atoms at rest. Vzz is the tensor's principal value of largest size. A coupling is the size of eQVzz/h, for the isotope's tabulated quadrupole moment Q (Stone, IAEA, INDC(NDS)-0833, 2021).", "The remaining notes are on the crystal's structure and ground state.", "The gap in r²SCAN+rVV10 is typically 20 to 30% too narrow, by our tests."], "structure": {"cell": {"a": 6.364, "c": 6.694}, "sites": [["Al", "2c", "1/3", "2/3", 0], ["Ge", "2e", 0, 0, 0.174], ["Se", "6k", 0.3641, 0, 0.2441]], "relaxed_in": "r²SCAN+rVV10", "starting_structure": "a calculated one, made by putting other elements into a structure from the Materials Project or the Crystallography Open Database and relaxing it with the learned potential PET-OMat"}, "values": {"sites": {"Al": {"Vzz_1e21_V_per_m2": -0.22, "asymmetry": 0.0, "Vzz_axis": "along c", "isotope": "27Al", "quadrupole_coupling_size_MHz": 0.788, "highest_NQR_line_MHz": 0.236}, "Ge": {"Vzz_1e21_V_per_m2": -7.95, "asymmetry": 0.0, "isotope": "73Ge", "quadrupole_coupling_size_MHz": 37.7, "highest_NQR_line_MHz": 6.28}, "Se": {"Vzz_1e21_V_per_m2": 27.3, "asymmetry": 0.25}}}, "ground_state": {"method": "r²SCAN+rVV10", "program": "dft", "energy_above_hull_meV_per_atom": 12, "magnetic_order": "none"}, "notes_on_the_results": {"notes": ["By Löwdin's projections, Al's p orbital along the axis of Vzz holds 0.59 electrons, and the two across it 0.58 each on average. These counts move charge from anions to cations, so they compare only between sites with like neighbours, and to about 0.03 electron. In our tests an imbalance of under 0.2 electron followed the gradient poorly."]}, "run_times": {"this_property": ["r²SCAN+rVV10 single point with electric field gradients (10 atoms, 192 k-points): 19 s on 4 vCPUs (AMD EPYC).", "r²SCAN+rVV10 single point (10 atoms, 192 k-points): 23 s on 4 vCPUs (AMD EPYC).", "Together these used 2.8 vCPU-minutes."]}}